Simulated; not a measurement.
{"formula": "Cu6ZnGa2", "space_group": "C2/m", "property": "orbital make-up of the electronic states", "method": {"name": "r²SCAN, with Löwdin's projections of the states", "program": "our DFT code", "known_error": "In our tests on 61 crystals, our DFT code and VASP agreed within 0.05 eV on a centre and 1 point on a share nine times in ten, but another choice of orbitals often changes a share by 10 to 60% of itself, and typically moves a centre by 0.1 eV, or by 0.3 for an early metal's d and 0.7 for a metal's p."}, "notes": ["Our DFT code projects the states on free atoms' orbitals, made orthogonal by Löwdin's method, and our own script averages over energy, so counts and shares are approximate.", "A shell's centre is the mean energy of the middle 80% of its filled states, over all its element's atoms, and its marks are the means around their 10% and 90% points. Its count includes its share of the bonds, so a formally empty shell has one too.", "In our tests against measurement (in arXiv:1505.05245 and arXiv:2007.11150), r²SCAN put the d states of Zn and Cd 1.6 to 3.2 eV too high.", "Energies are from the Fermi level, and states are counted down to −12 eV, or −17 for Zn 3d, Ga 4s and Ga 4p. A shell may have gaps between its marks, so its centre is a mean and needn't be a level. Weight in a distant band can pull a mark far out, and the centre too.", "Densities of states are of both spins, and are converged to about 5%, except beside narrow peaks and in dips. Those at the Fermi level are averaged over about 0.1 eV, so beside a steep edge they take in its tail.", "The rest of the states lies in shells that aren't named, such as most elements' outer s, or in no orbital, as between the atoms. Most metals' empty p shells aren't projected on, so their neighbours' counts and shares take in part of that weight."], "structure": {"cell": {"a": 11.228, "b": 3.539, "c": 5.901, "beta": 108.75}, "sites": [["Cu", "4i", 0.2213, 0, 0.3353], ["Cu", "4i", 0.335, 0, -0.0021], ["Cu", "4i", 0.4466, 0, 0.667], ["Zn", "2a", 0, 0, 0], ["Ga", "4i", 0.1199, 0, 0.6705]], "relaxed_in": "r²SCAN", "starting_structure": "a calculated one from the Alexandria database"}, "values": {"filled_shells": {"Cu 3d": {"electrons_per_atom": 9.8, "centre_eV": -3.47, "lower_mark_eV": -4.7, "upper_mark_eV": -2.4}, "Zn 3d": {"electrons_per_atom": 10.0, "centre_eV": -7.86, "lower_mark_eV": -8.0, "upper_mark_eV": -7.2}, "Ga 4s": {"electrons_per_atom": 1.3, "centre_eV": -7.24, "lower_mark_eV": -10.4, "upper_mark_eV": -1.5}, "Ga 4p": {"electrons_per_atom": 2.9, "centre_eV": -4.22, "lower_mark_eV": -8.2, "upper_mark_eV": -0.7}}, "states_at_the_fermi_level_per_eV_per_atom": 0.25, "mean_states_per_eV_per_atom_in_ranges_from_the_fermi_level": {"−1.5 to 0 eV": 0.3, "−0.3 to 0 eV": 0.25, "0 to 0.3 eV": 0.24, "0 to 1.5 eV": 0.23}, "shares_at_the_fermi_level_percent": {"Ga 4p": 34, "Cu 3d": 22, "Ga 4s": 7, "the rest": 37}, "states_at_the_fermi_level_per_eV_per_atom_of_its_element": {"Cu 3d": 0.082, "Zn 3d": 0.008, "Ga 4s": 0.077, "Ga 4p": 0.37}}, "ground_state": {"method": "r²SCAN", "program": "our DFT code", "energy_above_hull_meV_per_atom": 24, "magnetic_order": "none"}, "notes_on_the_results": {"notes": ["Within 1.5 eV of the Fermi level the density of states, per eV and atom and averaged over about 0.1 eV, is highest (0.39) at the lower end of that range. Within 1.5 eV of the Fermi level it is lowest (0.21) at +1.05 eV."]}, "run_times": {"this_property": ["Our DFT code, r²SCAN single point with density of states (9 atoms, 847 k-points, 4,800-point k-mesh for the density of states): 67 s on 16 vCPUs (AMD EPYC)."]}}